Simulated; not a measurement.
{"formula": "RhPd9Pt2", "space_group": "P4/mmm", "property": "relaxed structure and formation energy", "method": {"name": "r²SCAN", "program": "dft", "known_error": "On alloys and other crystals with few anions or none in our tests, it missed measured formation enthalpies by 0.05 eV per atom and volumes by 1.5% on average. Its competing phases and elements may have used any of our builds. Put on one zero, their energies agreed within 0.13 meV per atom in nine of ten, but about one magnetic run in fifty ended in another state."}, "notes": ["A learned potential took the relaxation's first steps, and DFT finished it. No distortion of lower symmetry was looked for, except any that an order of spins or orbitals brings, so the crystal may be unstable against one.", "The values with spin–orbit coupling rest on a further run, with no atom moved and the spins started along c. All the others leave it out.", "The hull is built from a list of measured and predicted phases of these elements, in the same method. Most of those were relaxed by a learned potential and then loosely by DFT, which in a few left the potential's cell as it was.", "In our tests the cohesive energies of 22 transition metals missed by 0.4 eV per atom on average, and a compound carries its elements' errors in proportion.", "The states at the Fermi level are averaged over about 0.1 eV.", "A label such as Pd1 counts that element's sites, in the structure's order.", "The formation energy is relative to fcc Rh, fcc Pd (ferromagnetic in r²SCAN, unlike the real metal; the moments lower that metal by about 10 meV per Pd atom) and fcc Pt.", "Our list of phases has no other structure of this formula, so none was compared.", "The magnetic orders were compared without spin–orbit coupling, which is strong on Rh, and can change which is lowest.", "r²SCAN can give a metal moments that are too large, or that the real one lacks, and can choose the wrong order."], "structure": {"cell": {"a": 3.906, "c": 11.742}, "sites": [["Rh", "1a", 0, 0, 0], ["Pd", "1c", 0.5, 0.5, 0], ["Pd", "2e", 0, 0.5, 0.5], ["Pd", "2h", 0.5, 0.5, 0.3313], ["Pd", "4i", 0, 0.5, 0.164], ["Pt", "2g", 0, 0, 0.3335]], "relaxed_in": "r²SCAN", "before_relaxation": {"source": "a calculated one from the Alexandria database", "space_group": "P4/mmm", "cell": {"a": 3.937, "c": 11.82}, "sites": [["Rh", "1a", 0, 0, 0], ["Pd", "1c", 0.5, 0.5, 0], ["Pd", "2e", 0, 0.5, 0.5], ["Pd", "2h", 0.5, 0.5, 0.3319], ["Pd", "4i", 0, 0.5, 0.1642], ["Pt", "2g", 0, 0, 0.3321]]}}, "values": {"formation_energy_eV_per_atom": 0.009, "energy_above_hull_meV_per_atom": 27, "cohesive_energy_eV_per_atom": 4.47, "band_gap_eV": 0.0, "states_at_fermi_level_per_eV_per_atom": 1.4, "unenhanced_sommerfeld_coefficient_mJ_per_K2_per_mol_of_atoms": 3.31, "density_g_per_cm3": 13.45, "volume_Å3_per_atom": 14.93, "magnetic_order": "ferromagnetic", "kind_of_order_is_decided_in_this_method": true, "net_moment_μB_per_formula_unit": 5.35, "formation_energy_with_spin_orbit_eV_per_atom": 0.005, "band_gap_with_spin_orbit_eV": 0.0, "states_at_fermi_level_with_spin_orbit_per_eV_per_atom": 1.46, "dimensions_of_bonding": 3, "is_polar": false, "nearest_neighbours_Å": {"Pd–Pd": 2.74, "Rh–Pd": 2.74, "Pd–Pt": 2.76}, "neighbours": {"Rh": "12 Pd (8 at 2.74 and 4 at 2.76 Å) [cuboctahedron]", "Pd1": "8 Pd at 2.74 Å and 4 Rh at 2.76 Å [cuboctahedron]", "Pd2": "8 Pd (4 at 2.76 and 4 at 2.78 Å) and 4 Pt at 2.76 Å [cuboctahedron]", "Pd3": "4 Pt at 2.76 Å and 8 Pd (4 at 2.77 and 4 at 2.78 Å) [cuboctahedron]", "Pd4": "2 Rh at 2.74 Å, 8 Pd (2 at 2.74, 4 at 2.76 and 2 at 2.77 Å) and 2 Pt at 2.79 Å [cuboctahedron]", "Pt": "12 Pd (8 at 2.76 and 4 at 2.79 Å) [cuboctahedron]"}, "shortest_distances_of_other_pairs_Å": {"Rh–Rh": 3.91, "Pt–Pt": 3.91, "Rh–Pt": 3.92}, "lowest_mixture_of_other_formulas": [{"formula": "Pd7Pt", "space_group": "Fm-3m", "share_of_atoms": 0.562, "formation_energy_eV_per_atom": -0.015, "structure_is_from": "Alexandria"}, {"formula": "Pd3Pt", "space_group": "Cmmm", "share_of_atoms": 0.344, "formation_energy_eV_per_atom": -0.026, "structure_is_by_analogy": true}, {"formula": "Rh8Pt", "space_group": "I4/mmm", "share_of_atoms": 0.094, "formation_energy_eV_per_atom": -0.012, "structure_is_from": "Alexandria"}], "energy_above_that_mixture_meV_per_atom": 27}, "run_times": {"relaxation_and_ground_state": ["The learned potential PET-MAD, first guess at the structure, which DFT may not use (12 atoms): 15 s on 4 vCPUs (AMD EPYC).", "r²SCAN single point, 10 runs (12 atoms): from 15 s (243 k-points, light settings) to 52 s (324 k-points, spin-polarised, light settings) on 4 vCPUs, summing to 4.8 min.", "r²SCAN single point, 12 runs (spin-polarised): from 8 s (24 atoms, 98 k-points, light settings) to 2.3 min (48 atoms, 162 k-points) on 16 vCPUs, summing to 9.1 min.", "r²SCAN relaxation (12 atoms, 200 k-points, spin-polarised, 4 steps): 10 s on 16 vCPUs (AMD EPYC).", "r²SCAN single point (24 atoms, 100 k-points, spin-polarised, light settings): 35 s on 16 vCPUs (AMD EPYC).", "r²SCAN single point with band energies (12 atoms, 648 k-points, bands at 126 k-points, spin-polarised): 24 s on 16 vCPUs (AMD EPYC).", "r²SCAN single point with density of states (12 atoms, 128 k-points, 1,024-point k-mesh for the density of states, spin-polarised): 18 s on 16 vCPUs (AMD EPYC).", "r²SCAN+SOC single point with density of states (12 atoms, 128 k-points, 1,024-point k-mesh for the density of states): 65 s on 16 vCPUs (Intel Xeon).", "Together these used 3.4 vCPU-hours."]}}